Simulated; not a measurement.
{"formula": "Sr4Rh3C5", "space_group": "C2/m", "property": "plasma frequency and Fermi velocity", "method": {"name": "r²SCAN", "program": "The DFT code and BoltzTraP2 26.3.1", "known_error": "In our tests on 28 metals, its plasma frequencies missed the measured ones by 13% in the median and were mostly too high, most of all in the magnets Fe and FeSn, at 1.7 and 2.6 times the measured."}, "notes": ["BoltzTraP2 interpolated the bands from 713 irreducible k-points. The sums over the Fermi surface are at 300 K, without spin–orbit coupling. The plasma frequency is Drude's, unscreened. All electrons are taken to have one mean free path λ, which isn't calculated. Correlations that make electrons heavier are left out."], "caution": "Some of these results are doubtful; see the notes after them.", "structure": {"cell": {"a": 11.678, "b": 3.995, "c": 10.524, "beta": 111.53}, "sites": [["Sr", "4i", 0.0975, 0, 0.3969], ["Sr", "4i", 0.2538, 0, 0.8391], ["Rh", "2a", 0, 0, 0], ["Rh", "4i", 0.4587, 0, 0.1652], ["C", "2b", 0, 0.5, 0], ["C", "4i", 0.3307, 0, 0.3929], ["C", "4i", 0.3946, 0, 0.3163]], "relaxed_in": "r²SCAN", "starting_structure": "a calculated one, made by putting other elements into a structure from the Materials Project or the Crystallography Open Database and relaxing it with the learned potential PET-OMat"}, "values": {"plasma_frequency_eV": 1.95, "rms_fermi_velocity_1e5_m_per_s": 3.4, "resistivity_times_mean_free_path_1e-16_ohm_m2": 47.4, "lowest_plasma_frequency_eV": 0.35, "highest_plasma_frequency_eV": 3.07, "resistivity_times_mean_free_path_along_best_axis_1e-16_ohm_m2": 19.8, "resistivity_times_mean_free_path_along_worst_axis_1e-16_ohm_m2": null}, "ground_state": {"method": "r²SCAN", "program": "dft", "energy_above_hull_meV_per_atom": 0, "magnetic_order": "none"}, "notes_on_the_results": {"notes": ["The plasma frequency is 3.07 eV along b, 1.35 at 2° from c and 0.35 at 2° from the normal to the bc plane, with a root mean square of 1.95. On their own k-mesh, these sums have 0.24 states per eV and atom at the Fermi level.", "The resistivity times λ is 19.8 × 10⁻¹⁶ Ω m² along b, 84.0 at 2° from c and 1000 at 2° from the normal to the bc plane, with a harmonic mean of 47.4. A product of over 999 isn't given as a value, since it is only rough, and the k-mesh's noise can make it far too low."]}, "run_times": {"this_property": ["r²SCAN single point with band energies, 5 runs (12 atoms, 200 k-points): from 11 s (bands at 112 k-points) to 23 s (bands at 713 k-points) on 16 vCPUs (AMD EPYC), summing to 84 s.", "BoltzTraP2, band interpolation and Boltzmann transport, 3 runs (12 atoms): from 3 s (3 bands, 112 irreducible k-points) to 3 s (4 bands, 713 irreducible k-points) on 4 vCPUs (AMD EPYC), summing to 9 s.", "Together these used 23 vCPU-minutes."]}}